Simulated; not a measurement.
{"formula": "Ti3NiIr2In2Ga", "space_group": "Amm2", "property": "Bader charges", "method": {"name": "r²SCAN, with Bader's analysis of the density", "program": "our DFT code", "known_error": "In our tests on over 100 crystals, our DFT code's and VASP's mean charges of an element differed by 0.01 e in the median, and by about 0.3 e at most, in perchlorates, where our DFT code's match a calculation with all the electrons."}, "notes": ["A Bader charge is not an oxidation state: in a salt it's usually smaller, and in an alloy it also counts how the atoms share the space.", "Our own script averages the atoms' charges, and gives any maximum of the density on a bond between two like atoms of a non-metal or metalloid to those atoms.", "Electrons between the atoms, as in an electride, count as an atom's unless the density has a maximum there.", "The values leave out spin–orbit coupling."], "structure": {"cell": {"a": 3.057, "b": 12.639, "c": 7.386}, "sites": [["Ti", "2a", 0, 0, 0], ["Ti", "4d", 0, 0.1912, 0.389], ["Ni", "2a", 0, 0, 0.5569], ["Ir", "4e", 0.5, 0.1652, 0.0962], ["In", "4e", 0.5, 0.1304, 0.7256], ["Ga", "2b", 0.5, 0, 0.3132]], "relaxed_in": "r²SCAN", "starting_structure": "a calculated one from the Open Quantum Materials Database"}, "values": {"mean_charges_e": {"Ti": 1.46, "Ni": -0.82, "Ir": -1.82, "In": 0.02, "Ga": 0.03}, "mean_basin_volumes_Å3": {"Ti": 10.2, "Ni": 14.6, "Ir": 23.3, "In": 18.3, "Ga": 14.3}}, "ground_state": {"method": "r²SCAN", "program": "our DFT code", "energy_above_hull_meV_per_atom": 16, "magnetic_order": "none"}, "run_times": {"this_property": ["Our DFT code, r²SCAN single point with Bader charges (9 atoms, 624 k-points): 61 s on 4 vCPUs (AMD EPYC)."]}}